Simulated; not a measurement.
{"formula": "Sr2PbCl6", "space_group": "P4_2/mnm", "property": "orbital make-up of the electronic states", "method": {"name": "r²SCAN+rVV10, with Löwdin's projections of the states", "program": "our DFT code", "known_error": "In our tests on 61 crystals, our DFT code and VASP agreed within 0.05 eV on a centre and 1 point on a share nine times in ten, but another choice of orbitals often changes a share by 10 to 60% of itself, and typically moves a centre by 0.1 eV, or by 0.3 for an early metal's d and 0.7 for a metal's p."}, "notes": ["Our DFT code projects the states on free atoms' orbitals, made orthogonal by Löwdin's method, and our own script averages over energy, so counts and shares are approximate.", "A shell's centre is the mean energy of the middle 80% of its filled states, over all its element's atoms, and its marks are the means around their 10% and 90% points. Its count includes its share of the bonds, so a formally empty shell has one too.", "Energies are from the valence-band top, and states are counted down to −17 eV. A shell may have gaps between its marks, so its centre is a mean and needn't be a level. Weight in a distant band can pull a mark far out, and the centre too.", "The shares of the highest filled and the lowest empty state are means over any states that are degenerate with them. Those within 0.3 eV can differ, since a flatter band nearby can outweigh that state.", "The rest of the states lies in shells that aren't named, such as most elements' outer s, or in no orbital, as between the atoms. Most metals' empty p shells aren't projected on, so their neighbours' counts and shares take in part of that weight.", "The empty d shell of Sr is projected on for the shares, and not for the counts.", "The d shell of Sr is wide enough to take in part of the neighbours' states, so its weight in the filled states can be too high.", "These states are calculated without spin–orbit coupling, which would split Pb 6p.", "The remaining notes are on the crystal's structure and ground state.", "Without spin–orbit coupling, the gap in r²SCAN+rVV10 of a halide of Tl or Pb is typically about 10% too narrow.", "With spin–orbit coupling a gap in r²SCAN+rVV10 is usually too narrow, so it needn't be nearer the real one than the gap without."], "values": {"filled_shells": {"Pb 6s": {"electrons_per_atom": 2.0, "centre_eV": -5.53, "lower_mark_eV": -7.2, "upper_mark_eV": -0.1}, "Pb 6p": {"electrons_per_atom": 1.2, "centre_eV": null, "lower_mark_eV": null, "upper_mark_eV": -2.0}, "Cl 3p": {"electrons_per_atom": 5.7, "centre_eV": -1.49, "lower_mark_eV": -2.5, "upper_mark_eV": -0.8}}, "shares_within_0.3_eV_of_the_valence_band_top_percent": {"Cl 3p": 75, "Pb 6s": 20, "Sr 4d": 3, "the rest": 2}, "shares_within_0.3_eV_of_the_conduction_band_bottom_percent": {"Pb 6p": 71, "Cl 3p": 10, "Sr 4d": 7, "the rest": 12}, "shares_of_the_highest_filled_state_percent": {"Cl 3p": 76, "Pb 6s": 20, "Sr 4d": 3, "the rest": 1}, "shares_of_the_lowest_empty_state_percent": {"Pb 6p": 67, "Cl 3p": 10, "Sr 4d": 8, "the rest": 15}}, "structure": {"cell": {"a": 6.668, "c": 13.355}, "sites": [["Sr", "4e", 0, 0, 0.3332], ["Pb", "2a", 0, 0, 0], ["Cl", "4f", 0.3049, 0.3049, 0], ["Cl", "8j", 0.3046, 0.3046, 0.333]], "relaxed_in": "r²SCAN+rVV10", "starting_structure": "a calculated one from the Alexandria database"}, "ground_state": {"method": "r²SCAN+rVV10", "program": "our DFT code", "energy_above_hull_meV_per_atom": 82, "magnetic_order": "none"}, "notes_on_the_results": {"notes": ["Part of Pb 6p lies far down, among the s bands, which pull its lower mark down to −13.7 eV, and can pull its centre too, which comes out at −4.21 eV, so neither is given as a value."]}, "run_times": {"this_property": ["Our DFT code, r²SCAN+rVV10 single point with density of states, 2 runs (18 atoms, 48 k-points, 405-point k-mesh for the density of states): 39 to 60 s each on 16 vCPUs (Intel Xeon).", "Of these, the runs added for the analysis of the shells (methods run: r²SCAN+rVV10) used 10 vCPU-minutes.", "Of these, the runs added for the analysis of the band edges (methods run: r²SCAN+rVV10) used 16 vCPU-minutes.", "A calculation may also rest on runs that weren't added for it."]}}